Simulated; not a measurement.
{"formula": "Zr2N2Se", "space_group": "P6_3/mmc", "property": "point defect", "of": {"defect": "interstitial Se"}, "method": {"name": "r²SCAN supercell at one k-point, searched from several starting structures in PBEsol, corrected for its size, and set against HSE06's band edges", "program": "VASP 6.6.1, with our DFT code for the band edges and the permittivity, and pydefect 0.10.1 for the correction"}, "notes": ["Charges from +2 to −2 were calculated, in a supercell of 70 atoms whose images lie 9.7 Å apart. There, at one mean-value k-point, away from Γ, VASP relaxed 22 defect structures with PBEsol, and then, with r²SCAN, the best at each charge that the defect held. A relaxation stops, often at its first step in the second functional, once it is predicted to gain under 4 meV more in the first or 8 meV in the second, and that gain is counted. One that runs out of steps may have up to 50 meV left. The size correction (after Kumagai and Oba) uses a static permittivity of 21 to 28 by axis.", "N₂ is taken as no richer than at 1000 K and 1 bar, and all else is at 0 K.", "Each charge's spin was chosen at a k-point that splits degenerate levels, and in PBEsol unless another came close there, so a higher one may be the true one. Only its likeliest places were calculated, so a lower one may have been missed. Only the nearest neighbours are listed, so longer bonds may be left out."], "caution": "Some of these results are doubtful; see the notes after them.", "values": {"host_band_gap_eV": 1.16, "stable_charges": [2, 0], "further_charges_may_be_stable": true, "transition_levels": [{"charges": "+2/0", "above_valence_band_eV": 0.53, "below_conduction_band_eV": 0.63}], "formation_energy_with_fermi_level_at_valence_band_top_eV": {"+2": 5.07, "+1": 5.64, "0": 6.12}, "formation_energy_with_fermi_level_in_mid_gap_eV": 6.12, "growth_for_these_energies": {"favours_the_defect": "most", "chemical_potentials_from_elements_at_0_K_eV": {"Se": -0.69}, "in_equilibrium_with": ["N₂ gas at 1000 K and 1 bar", "solid ZrSe₂ from the Materials Project"]}, "opposite_growth": {"chemical_potentials_from_elements_at_0_K_eV": {"Se": -1.65}, "in_equilibrium_with": ["solid ZrN from our own calculations"], "adds_to_formation_energy_eV": 0.96}, "capture_of_a_carrier": {"charge_before": 2, "captures": "electron", "zero_phonon_line_eV": 0.58, "relaxation_energy_eV": 0.53, "mean_phonon_energy_meV": 30, "huang_rhys_factor": 17.9, "classical_barrier_to_nonradiative_capture_eV": 0.0, "emission_peak_if_radiative_eV": null, "emission_width_at_300_K_eV": null}}, "structure": {"cell": {"a": 3.653, "c": 13.259}, "sites": [["Zr", "4f", "1/3", "2/3", 0.0982], ["N", "4f", "1/3", "2/3", 0.5658], ["Se", "2b", 0, 0, 0.25]], "relaxed_in": "r²SCAN", "starting_structure": "a calculated one from the Materials Project"}, "ground_state": {"method": "r²SCAN", "program": "our DFT code", "energy_above_hull_meV_per_atom": 0, "magnetic_order": "none"}, "notes_on_the_results": {"notes": ["Aligned by the mean electrostatic potential, HSE06's valence-band top lies 0.34 eV below r²SCAN's, and its conduction-band bottom 0.15 eV above r²SCAN's, whose gap is 0.67 eV with the supercell's settings. Unless it is said below, a deep level stays put while those edges move, so its depth changes by that edge's shift.", "The level (+2/0) takes more than one electron at once, but there the charge +1 lies 0.05 eV higher, so near that a negative U isn't shown.", "At a charge of 0, it has 2 Se at 2.27 to 2.69 Å and 2 Zr at 2.59 Å, and one Se atom has moved 1.1 Å away from it. At a charge of +2, it has 3 Se at 2.25 to 2.68 Å and 2 Zr at 2.52 Å, and one Se atom has moved 0.8 Å away from it.", "From its element at 0 K, whatever else that would form, it costs 0.69 eV less.", "At a charge of +2 the defect can capture an electron from the conduction-band bottom, which frees 0.58 eV. The atoms then move, by 6.4 amu^½ Å in mass-weighted distance, and give 0.53 eV to phonons, so the emission peaks at 0.05 eV. Of that relaxation, 0.11 eV is the correction for the cell's size, mostly for the ions' polarisation beyond it. The motion and its forces are only those within the cell. By the forces that set off that motion, the phonons' mean energy is 30 meV, and so the Huang–Rhys factor is 18. That makes the band 0.30 eV wide at half its height in the cold, and 0.41 eV at 300 K. The two states' parabolas cross 0.00 eV up, which is the classical barrier to capture without light. Any error in HSE06's gap passes into these energies. This capture is at the level (+2/+1), 0.57 eV above the valence-band top and 0.58 eV below the conduction-band bottom. That isn't among the levels above, since the state at a charge of +1 misses being stable by 0.05 eV where it comes nearest. In that state, with one unpaired electron and 37% of the atoms' spin on one Se, it has 2 Se at 2.24 to 2.64 Å and 2 Zr at 2.54 Å, and one Se atom has moved 1.0 Å away from it. Stiff modes rule the phonons' mean energy, so the Huang–Rhys factor is a lower bound. By these energies so much of what the capture frees goes to phonons that it would hardly give light, so its peak and width are only for information. In our tests in GaN, this method's emission peaks were 0.15 to 0.9 eV too low.", "With the Fermi level at the valence-band top, the formation energy is 9.21 eV at a charge of −1 and 10.06 eV at −2. By these runs those charges are never stable, and in a larger cell the defect may not keep them.", "The remaining notes are on the crystal's structure and ground state.", "Learned potentials relaxed some other structures of this formula and put them higher, and DFT didn't calculate them, so one may still be lower.", "At its size, the gap in r²SCAN is typically 20 to 40% too narrow, by our tests, and can be under half the real one."], "on_the_method": {"known_error": "This sort of defect wasn't checked systematically, but donors' levels deeper than 0.1 eV were 0.4 eV from measured ones on average, and anion vacancies' 0.6 eV; formation energies were 0.5 eV off for Schottky and Frenkel pairs, nearly all in halides, and a like calculation of neutral oxygen vacancies was 0.8 eV off."}}, "run_times": {"this_property": ["Our DFT code, r²SCAN single point (10 atoms, 98 k-points): 6 s on 4 vCPUs (Intel Xeon Platinum 8488C).", "Our DFT code, HSE06 single point with band energies (10 atoms, 128 k-points, bands at 1 k-point): 42 s on 16 vCPUs (Intel Xeon).", "Our DFT code, r²SCAN single point with band energies (10 atoms, 192 k-points, bands at 4 k-points): 6 s on 4 vCPUs (Intel Xeon).", "Our DFT code, r²SCAN DFPT Γ-point phonons, permittivity and Born charges with their ground state (10 atoms, 128 k-points, further k-points of its own for the field's response): 19 s on 16 vCPUs (AMD EPYC).", "pydefect, finite-size charge corrections, 20 runs: 2 to 4 s each on 4 vCPUs (AMD EPYC), summing to 56 s.", "Its runs, timed or not, include those on the perfect crystal, and any on an element, but not those behind its hull of competing phases."]}}